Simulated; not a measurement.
{"formula": "CeCo12B6", "space_group": "R-3m", "property": "magnetic moments under pressure", "method": {"name": "r²SCAN, from cells of slightly less and more volume with the shape and atoms relaxed, at 0 K", "program": "dft", "known_error": "In our tests of r²SCAN on three strongly magnetic metals, the net moment's fall with pressure was within 12% of the measured one in two of them, but three times too small in YFe₂, and in 29 crystals whose d ln m/d ln V was 1 or more, another meta-GGA found no magnetic order in half, and typically differed by a factor of two in the rest."}, "notes": ["The remaining notes are on the crystal's structure and ground state.", "r²SCAN leaves the 4f electron of trivalent Ce at the Fermi level, which can make an insulator a metal. A partly filled 4f shell has several states in r²SCAN, and a calculation can end in one that is up to 0.1 eV per atom above the lowest.", "r²SCAN can give a metal moments that are too large, or that the real one lacks, and can choose the wrong order."], "structure": {"cell": {"a": 9.389, "c": 7.341}, "sites": [["Ce", "3a", 0, 0, 0], ["Co", "18g", 0.366, 0, 0.5], ["Co", "18h", 0.0908, 0.9092, 0.3667], ["B", "18h", 0.1478, 0.8522, 0.6226]], "relaxed_in": "r²SCAN", "starting_structure": "a calculated one from the Materials Project"}, "values": {"log_moment_slope_with_log_volume": 1.44, "hydrostatic_bulk_modulus_GPa": 221}, "ground_state": {"method": "r²SCAN", "program": "dft", "energy_above_hull_meV_per_atom": 0, "magnetic_order": "ferrimagnetic"}, "notes_on_the_results": {"notes": ["With 2% less and more volume (steps of 0.02 in ln V), and the shape and atoms relaxed, in the same magnetic order, the pressure changes by +4.62 and −4.21 GPa, which is a bulk modulus of 221 GPa. Each 1% of volume changes a by 0.33% and c by 0.34%.", "The integral of the spin density's size, which is 0.72 μB per atom, changes by −2.90% when squeezed and by +2.87% when stretched, so d ln m/d ln V is 1.44. The net moment changes by −0.209 and +0.216 μB per formula unit."]}, "run_times": {"this_property": ["r²SCAN relaxation in a fixed cell, 5 runs (19 atoms, 540 k-points, spin-polarised): from 97 s (1 step) to 4.8 min (5 steps) on 16 vCPUs (AMD EPYC), summing to 16 min."]}}